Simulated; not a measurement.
{"formula": "Ge5Te4Se", "space_group": "C2/m", "property": "phonon spectrum", "method": {"name": "harmonic phonons by finite displacements in r²SCAN+rVV10", "program": "Our DFT code for the forces and phonopy 4.13 for the dynamical matrices, with our own scripts for the force constants, their interpolation and the sums", "known_error": "In our tests of r²SCAN, 11 of 136 crystals with a measured structure had an imaginary mode, and in 7 crystals whose lowest mode was at 20i to 73i cm⁻¹, VASP's lay within 9 cm⁻¹ of it. Those tests had phonopy's usual interpolation, and not this one, which hasn't been tested against measurement. It's least sure for the softest sound waves, which it can make too stiff or too soft, above all in layers, chains or molecules."}, "notes": ["The force constants are from frozen waves at 6 distinct wavevectors, on a superlattice that is at least 8 Å across.", "The band gap in r²SCAN+rVV10 is too small for Born charges, so the LO–TO splitting is left out near Γ, and the top of each band of modes may be too low. So may the highest frequency, and any gap between the bands may be too wide or not be real.", "The zone's boundary is listed only where a wave doubles the cell.", "A negative frequency is an imaginary one.", "Wavevectors q are in the reciprocal axes of the conventional cell.", "The values leave out spin–orbit coupling.", "The remaining notes are on the crystal's structure and ground state.", "With spin–orbit coupling a gap in r²SCAN+rVV10 is usually too narrow, so it needn't be nearer the real one than the gap without."], "caution": "Some of these results are doubtful; see the notes after them.", "values": {"has_imaginary_modes": true, "most_imaginary_frequency_cm-1": -109, "most_imaginary_at": "Γ", "highest_frequency_cm-1": 180, "optical_frequencies_at_gamma_cm-1": [-109, -107, -103, 56, 61, 62, 71, 78, 79, 81, 84, 89, 91, 93, 97, 99, 103, 112, 113, 115, 118, 121, 122, 147, 148, 152, 153], "frequencies_at_zone_boundary_cm-1": {"q = (1/2, 1/2, 0)": [-57, -53, -31, 61, 61, 65, 66, 74, 78, 79, 82, 85, 87, 89, 93, 96, 96, 99, 101, 101, 110, 114, 115, 117, 121, 122, 139, 140, 156, 156], "q = (1, 0, 0)": [-56, -46, -37, 51, 56, 56, 68, 69, 69, 71, 72, 80, 86, 86, 94, 94, 96, 96, 101, 105, 109, 116, 117, 118, 120, 123, 158, 162, 164, 166], "q = (1, 0, 1/2)": [-54, -20, 30, 31, 37, 47, 56, 60, 63, 65, 66, 71, 74, 75, 87, 93, 101, 104, 106, 109, 110, 114, 117, 117, 120, 121, 130, 158, 163, 169], "q = (0, 0, 1/2)": [-53, -24, -6, 33, 39, 46, 46, 56, 60, 62, 69, 84, 86, 86, 88, 89, 100, 102, 103, 104, 107, 108, 118, 118, 128, 138, 139, 152, 158, 169], "q = (1/2, 1/2, 1/2)": [-34, -20, 23, 47, 51, 59, 72, 72, 74, 76, 82, 83, 88, 89, 94, 94, 98, 103, 106, 107, 110, 113, 116, 118, 123, 124, 129, 138, 139, 169]}, "dispersion_cm-1": {"(ζ, 0, 0)": {"ζ = 0": [-109, -107, -103, 0, 0, 0, 56, 61, 62, 71, 78, 79, 81, 84, 89, 91, 93, 97, 99, 103, 112, 113, 115, 118, 121, 122, 147, 148, 152, 153], "ζ = 1/2*": [-65, -34, 24, 36, 43, 47, 50, 62, 65, 67, 71, 73, 77, 82, 86, 87, 94, 99, 100, 103, 107, 108, 108, 116, 119, 122, 127, 156, 161, 175], "ζ = 1": [-56, -46, -37, 51, 56, 56, 68, 69, 69, 71, 72, 80, 86, 86, 94, 94, 96, 96, 101, 105, 109, 116, 117, 118, 120, 123, 158, 162, 164, 166]}, "(0, ζ, 0)": {"ζ = 0": [-109, -107, -103, 0, 0, 0, 56, 61, 62, 71, 78, 79, 81, 84, 89, 91, 93, 97, 99, 103, 112, 113, 115, 118, 121, 122, 147, 148, 152, 153], "ζ = 1/2*": [-31, -27, 44, 45, 46, 61, 68, 76, 78, 78, 80, 84, 87, 93, 94, 97, 98, 100, 102, 103, 108, 108, 109, 117, 121, 121, 121, 152, 154, 157], "ζ = 1": [-56, -46, -37, 51, 56, 56, 68, 69, 69, 71, 72, 80, 86, 86, 94, 94, 96, 96, 101, 105, 109, 116, 117, 118, 120, 123, 158, 162, 164, 166]}, "(0, 0, ζ)": {"ζ = 0": [-109, -107, -103, 0, 0, 0, 56, 61, 62, 71, 78, 79, 81, 84, 89, 91, 93, 97, 99, 103, 112, 113, 115, 118, 121, 122, 147, 148, 152, 153], "ζ = 1/4*": [-90, -76, -10, 21, 22, 42, 44, 56, 66, 66, 70, 71, 84, 85, 88, 93, 94, 98, 106, 107, 108, 108, 113, 116, 116, 126, 139, 141, 164, 168], "ζ = 1/2": [-53, -24, -6, 33, 39, 46, 46, 56, 60, 62, 69, 84, 86, 86, 88, 89, 100, 102, 103, 104, 107, 108, 118, 118, 128, 138, 139, 152, 158, 169]}}, "density_of_states": {"bin_width_cm-1": 10, "percent_of_modes": [0, 1, 1, 2, 3, 6, 7, 9, 12, 13, 13, 13, 5, 3, 3, 2, 1, 0], "percent_imaginary": 4.8}, "mean_frequency_cm-1": null, "zero_point_energy_meV_per_atom": null, "vibrational_entropy_J_per_K_mol_atoms": null, "isochoric_heat_capacity_J_per_K_mol_atoms": null}, "structure": {"cell": {"a": 13.752, "b": 4.152, "c": 10.154, "beta": 119.47}, "sites": [["Ge", "2a", 0, 0, 0], ["Ge", "4i", 0.1961, 0, 0.7915], ["Ge", "4i", 0.4053, 0, 0.5943], ["Te", "4i", 0.1962, 0, 0.3038], ["Te", "4i", 0.3963, 0, 0.0964], ["Se", "2c", 0, 0, 0.5]], "relaxed_in": "r²SCAN+rVV10", "starting_structure": "a calculated one from the Alexandria database"}, "ground_state": {"method": "r²SCAN+rVV10", "program": "our DFT code", "energy_above_hull_meV_per_atom": 61, "magnetic_order": "none"}, "notes_on_the_results": {"notes": ["For the interpolation, each force constant is shared among its pair's periodic images, with weights that fall as the seventh power of their distance, and the shares are then adjusted to meet Born and Huang's conditions of rotational invariance and zero stress. That leaves the modes at the superlattice's own wavevectors as they were calculated.", "With so small a gap the electrons are smeared by 0.15 eV, as a metal's are, which can put some of them across it.", "There are imaginary modes at 6 of the 6 wavevectors that were calculated. The lowest calculated mode is 109i cm⁻¹ at Γ. It has 60% of its kinetic energy on Ge, 24% on Te and 16% on Se, and moves the atoms mostly along b. So the crystal would distort at 0 K, unless zero-point motion prevents it. Heat can make such a structure stable, which harmonic phonons can't show.", "The sums over the modes don't count as values, since they need every mode to be real. With every imaginary mode, which is 4.8% of all, taken as a real one of the same size, the sums over the zone give a mean frequency of 91 cm⁻¹, a zero-point energy of 17.0 meV per atom, and at 298 K an entropy of 47.8 and a heat capacity of 24.5 J/(K·mol of atoms).", "The dispersion's lines are in the reciprocal axes of the conventional cell, and run from Γ up to the wave that doubles the primitive cell. A point with * is interpolated, which is least sure for the lowest branches, and can make a real mode imaginary, or an imaginary one real. On a superlattice under 10 Å across, a low mode with * can be off by half or more, as one was in our test of HfVGe. Without the LO–TO splitting, its longitudinal modes may be too low at ζ = 0, and any interpolated point is less sure.", "The remaining notes are on the crystal's structure and ground state.", "In r²SCAN+rVV10, a gap as narrow as this crystal's is often half the real one, or less."]}, "run_times": {"this_property": ["Our DFT code, r²SCAN+rVV10 single point, 90 runs: from 9 s (10 atoms, 288 k-points) to 67 s (20 atoms, 144 k-points) on 16 vCPUs (AMD EPYC), summing to 66 min.", "phonopy, phonon spectrum and thermal properties from given force constants (10 atoms): 2 s on 4 vCPUs (AMD EPYC).", "phonopy, phonon spectrum and thermal properties from given force constants (10 atoms): 3 s on 1 vCPU (Intel Xeon).", "phonopy, phonon density of states from given force constants (10 atoms): 1 s on 1 vCPU (Intel Xeon).", "phonopy, phonon dispersion from given force constants (10 atoms): 1 s on 1 vCPU (Intel Xeon).", "Together these used 18 vCPU-hours."]}}